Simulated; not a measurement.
{"material": "amorphous Ge₃₃Se₅₁Te₁₆", "nominal_atomic_percent": {"Ge": 33.0, "Se": 51.0, "Te": 16.0}, "how_its_cells_were_made": "A learned potential (a NEP) cooled 6 melts of about 100 atoms (starting temperature 1200 K) at 0.7 K/ps, under 0.3 GPa, and another, PET-MAD, annealed them. VASP, in r²SCAN+rVV10 without spin, then relaxed each glass's atoms and volume at 0 K. The melts were cooled under a load, which was chosen to bring six trial glasses near their measured densities. So fast a quench leaves more disorder than a real glass has, and the composition may really crystallise or unmix.", "cell": "Number 2 of 6. One cell's values scatter about the glass's.", "atoms_in_the_cell": {"Ge": 33, "Se": 51, "Te": 16}, "structure": {"method": "A learned potential's quench, last relaxed in r²SCAN+rVV10 by our DFT code.", "cubic_cell_side_angstrom": 14.72, "positions_angstrom": {"Ge": [[1.26, 9.79, 6.07], [10.26, 9.31, 7.03], [14.07, 0.79, 5.44], [10.0, 11.96, 3.86], [10.9, 0.65, 5.41], [4.54, 13.86, 9.2], [7.78, 6.53, 14.43], [1.03, 7.97, 3.05], [2.73, 4.75, 3.55], [8.03, 10.11, 9.15], [5.6, 10.9, 11.01], [8.87, 5.24, 9.97], [4.08, 11.96, 6.24], [10.5, 12.92, 0.57], [12.93, 8.25, 5.67], [13.09, 11.71, 13.31], [4.73, 3.67, 0.74], [11.01, 6.35, 12.75], [11.29, 2.79, 11.22], [9.92, 0.7, 10.96], [5.81, 9.19, 14.41], [4.96, 1.98, 3.76], [1.55, 5.2, 0.34], [10.22, 6.81, 2.64], [13.34, 14.57, 11.55], [7.99, 10.06, 1.76], [7.89, 4.17, 2.22], [5.65, 5.03, 8.56], [3.04, 6.22, 9.74], [7.04, 1.94, 9.51], [11.78, 3.56, 4.3], [2.08, 13.38, 6.61], [0.21, 6.42, 11.92]], "Se": [[7.0, 3.63, 14.72], [11.94, 10.48, 5.81], [14.33, 5.05, 13.76], [3.81, 6.05, 7.49], [1.04, 5.02, 10.15], [5.39, 6.99, 13.86], [8.04, 10.11, 6.74], [10.92, 4.0, 13.23], [5.95, 2.85, 7.64], [2.19, 6.73, 4.72], [7.71, 3.52, 11.17], [12.6, 1.36, 3.57], [9.48, 9.27, 3.35], [5.25, 0.13, 5.21], [3.2, 4.09, 13.71], [4.65, 5.4, 2.33], [4.9, 5.16, 10.79], [12.53, 14.16, 6.66], [0.39, 13.46, 10.47], [0.98, 3.89, 2.22], [7.75, 6.58, 2.45], [1.92, 8.02, 12.44], [3.42, 3.18, 5.15], [10.32, 9.52, 9.39], [2.56, 8.49, 10.22], [8.95, 6.95, 11.64], [5.61, 0.54, 10.82], [8.36, 12.44, 1.7], [4.17, 1.52, 1.6], [4.7, 10.88, 13.22], [6.15, 8.85, 9.94], [13.6, 2.16, 11.2], [5.91, 12.76, 7.58], [5.64, 9.72, 2.04], [8.9, 0.69, 8.8], [3.59, 12.09, 10.42], [10.69, 11.51, 13.4], [8.21, 9.24, 14.23], [7.69, 11.97, 10.6], [13.37, 7.52, 3.41], [13.75, 4.72, 5.16], [3.63, 9.71, 6.79], [7.69, 6.22, 8.16], [7.27, 2.63, 3.89], [1.94, 7.52, 0.86], [10.03, 0.5, 0.02], [11.42, 13.67, 10.5], [10.96, 7.09, 6.39], [13.61, 13.97, 13.85], [14.64, 8.08, 7.3], [10.29, 2.88, 5.99]], "Te": [[14.21, 2.96, 6.92], [11.14, 4.35, 9.17], [10.58, 3.9, 1.96], [12.22, 12.7, 2.44], [1.34, 14.34, 4.3], [11.23, 7.64, 0.24], [8.76, 14.27, 4.89], [1.33, 10.53, 3.39], [1.7, 11.07, 0.53], [2.65, 0.61, 8.23], [8.27, 0.18, 12.95], [14.03, 11.17, 10.91], [5.01, 12.65, 3.87], [14.03, 9.85, 0.07], [0.29, 11.79, 7.48], [12.72, 7.48, 11.11]]}}, "density": {"method": "The volume that VASP's r²SCAN+rVV10 gave after the learned potential's quench.", "known_error": "It was about 4% under the measured density in 32 chalcogenide glasses and films.", "g_per_cm3": 4.41}, "thermal_conductivity": {"method": "Calculated by the harmonic theory of Allen and Feldman, in r²SCAN+rVV10 without spin, by our plane-wave PAW DFT code. That relaxed the cell's atoms again at its volume, to 0.003 eV/Å, and found its force constants by perturbation theory, at 300 eV and Γ. They were interpolated to 4×4×4 wavevectors. The long-ranged forces of the Born charges are left out in this cell, and the levels there are smeared by 0.05 eV. A mode's diffusivity sums its couplings to the others by the heat flux, and we gave that sum's delta function a Gaussian's standard deviation of 0.38 meV, which is four spacings of the lower half of the modes. The modes have Bose–Einstein statistics, and the structure is frozen at every temperature. Anharmonicity, the long free paths of sound waves, any electrons' heat and a film's interfaces are left out.", "known_error": "It usually reads low, and it failed its check on changes. For about 35 chalcogenide glasses and films at room temperature, it gave a median of about 0.75 of the measured value, and 0.6 to 1.15 for eight in ten. Most bulk selenides read about 0.7, as did Ge₂Sb₂Te₅, the best-measured film, while one laboratory's films and two Te-rich glasses mostly read high. It followed the changes among bulk Ge–Ga–Se glasses, but among like tellurides it did worse than assuming none. Other temperatures are unchecked, and many such glasses soften or crystallise below 600 K.", "at_300_k_w_per_m_k": 0.132, "along_x_y_and_z_at_300_k_w_per_m_k": [0.15, 0.13, 0.114], "by_temperature_w_per_m_k": {"100 K": 0.119, "150 K": 0.126, "200 K": 0.129, "250 K": 0.131, "300 K": 0.132, "400 K": 0.132, "500 K": 0.133, "600 K": 0.133}, "notes_on_the_results": {"cautions": ["Its response to a field was very uneven, or off by over 10% by the program's estimate, so it was run again without the field."]}}, "run_times": ["r²SCAN+rVV10 relaxation, perturbation theory with a field and Allen–Feldman sums in our DFT code (100 atoms): 1,119 s on 16 vCPUs (AMD EPYC).", "r²SCAN+rVV10 relaxation, perturbation theory and Allen–Feldman sums in our DFT code (100 atoms): 974 s on 16 vCPUs (AMD EPYC)."]}